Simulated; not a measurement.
{"subject": "Segregation of P in place of Sc to the coincidence interface of Al3Sc(111) with two sheets of graphene", "series": ["Guests in place of Sc at the coincidence interface of Al3Sc(111) with two sheets of graphene, in which the guest changes", "P in place of Sc at the interfaces of Al3Sc (L12), in which the other material or the faces that meet changes"], "method": "Plane-wave PAW r²SCAN+rVV10, at a cutoff of 390 eV, with no spin–orbit coupling, zero-point energy or entropy. The periodic cell has 136 sites and one guest for every 0.87 nm² of the interface, 10.0 Å from its images. Its size is fixed, and its second interface, whose atoms are held, is 15.6 Å away across the Al3Sc. The learned potential PET-MAD proposed forms at the interface from 45 starts. r²SCAN+rVV10 relaxed 4 of those forms, mostly the likeliest to be lowest. The perfect crystal, in a cell of 108 sites, was searched likewise. Throughout, the perfect crystal included, the guest replaces one Sc atom. It may prefer another sort of site, which isn't compared here. A guest beside a vacancy wasn't tried, and a large one may lie lower there. Nor was it tried on the sites of the C or inside that, where it may lie lower. Relaxations ran to 0.015 eV/Å, looser than the program's default, on 4 k-points with a Gaussian smearing of 0.25 eV. Each energy is a single point on 28 k-points, at a smearing of 0.15 eV, with a search for lower electronic states, extrapolated to no smearing. In those the program solves a few k-points and interpolates to the rest, which isn't its default, and the search's trials take a coarser mesh. The other cells' meshes are about as dense. The other methods are such single points on r²SCAN+rVV10's lowest structures, scaled to their own volume of Al3Sc: rev-vdW-DF2 (390 eV, lengths × 1.0035) and RPBE+D4 (390 eV, lengths × 0.9961). Neighbours are an element's atoms up to 1.25 times as far as its nearest. A Bader charge is left out where the program warned that the basins are ill-defined. A segregation energy is a form's energy less that of the guest's lowest form in the perfect crystal, so a negative one means that the interface binds it. Whether the guest would dissolve or precipitate isn't tested.", "known_errors": "In our tests on 6 cases at interfaces, twice the area moved the lowest segregation energy by 0.04 eV on average (8% of the mean size, and at most 0.11 eV), and the change in the work of separation by 0.07 eV on average (8% of the mean size, and at most 0.18 eV). Harder searches on other potentials found a form over 0.05 eV lower, in the bulk or at the interface, in none of 20 random cases, and on the faces in 4 of 20. None of those tests had a compound wire or SiO2. ", "lab_check": "Too few measurements could be compared to pass or fail our segregation energies at interfaces. Against the only one, a loosely measured enthalpy at Al's interface with Al₂O₃, r²SCAN bound the guest too weakly, by 57% of the measured size.", "clean_interface": {"method": "r²SCAN+rVV10", "surface_cells_of_wire_and_partner": [3, 16], "angle_between_their_shortest_lattice_vectors_deg": 30.0, "wire_strain_percent": 0, "partner_principal_strains_percent": [1.8, 1.8], "wire_thickness_A": 15.6, "partner_thickness_A": 7.0, "wire_atoms_in_a_full_layer": 12, "wire_atoms_added_at_the_interface": 0, "wires_outer_layers": [{"atoms": 12, "spacing_from_the_partners_first_layer_A": 3.65}], "pairs_across_the_interface": {"Al-C": {"shortest_A": 3.61}, "Sc-C": {"shortest_A": 3.73}}, "work_of_separation_J_m2": 0.34, "work_of_parting_one_layer_within_the_wire_J_m2": 2.62, "found_by": "learned potentials' searches over translations and the number of the wire's formula units, with the lowest forms relaxed in r²SCAN+rVV10. The orientation and termination were chosen, and the interface was kept sharp."}, "in_the_perfect_crystal": [{"form": "in place of Sc", "r²SCAN+rVV10": {"site_without_the_guest": {"neighbours": "12 Al at a mean 2.89 Å", "Voronoi_volume_A3": 17.0}, "guest_off_that_site_A": 1.05, "guest_to_neighbours_A": {"Al": [2.38, 2.38, 2.38, 2.38], "Sc": [3.0]}, "guest_Voronoi_volume_A3": 16.2, "largest_move_of_the_host_A": 0.13, "guest_Bader_charge_e": -2.54}}], "at_the_interface": [{"form": "off its site, 1.2 Å from the plane, with one Sc site (the roomiest) left empty 3.6 Å away", "such_places_per_nm2": 1.16, "r²SCAN+rVV10": {"site_without_the_guest": {"neighbours": "9 Al at a mean 2.88 Å", "Voronoi_volume_A3": 20.9}, "guest_off_that_site_A": 3.65, "guest_to_neighbours_A": {"Al": [2.3, 2.34, 2.34], "Sc": [2.98, 3.15, 3.15], "C": [3.16, 3.17, 3.49, 3.52, 3.68, 3.7, 3.81, 3.82]}, "guest_Voronoi_volume_A3": 19.0, "largest_move_of_the_host_A": 0.71, "segregation_energy_eV": -2.02}}, {"form": "in place of Sc, 2.0 Å from the plane", "such_places_per_nm2": 1.16, "r²SCAN+rVV10": {"site_without_the_guest": {"neighbours": "9 Al at a mean 2.88 Å and 10 C at a mean 4.28 Å", "Voronoi_volume_A3": 20.9}, "guest_off_that_site_A": 1.02, "guest_to_neighbours_A": {"Al": [2.32, 2.4, 2.55, 2.69]}, "guest_Voronoi_volume_A3": 20.8, "largest_move_of_the_host_A": 0.35, "guest_Bader_charge_e": -2.16, "segregation_energy_eV": -1.16}}, {"form": "in place of Sc, 2.0 Å from the plane", "such_places_per_nm2": 1.16, "r²SCAN+rVV10": {"site_without_the_guest": {"neighbours": "9 Al at a mean 2.88 Å and 10 C at a mean 4.28 Å", "Voronoi_volume_A3": 20.9}, "guest_off_that_site_A": 1.0, "guest_to_neighbours_A": {"Al": [2.31, 2.43, 2.54, 2.75, 2.83]}, "guest_Voronoi_volume_A3": 20.8, "largest_move_of_the_host_A": 0.37, "guest_Bader_charge_e": -2.12, "segregation_energy_eV": -1.15}}, {"form": "in place of Sc, 3.6 Å from the plane (the tightest site)", "such_places_per_nm2": 3.47, "r²SCAN+rVV10": {"site_without_the_guest": {"neighbours": "12 Al at a mean 2.92 Å", "Voronoi_volume_A3": 17.5}, "guest_off_that_site_A": 1.14, "guest_to_neighbours_A": {"Al": [2.38, 2.39, 2.49, 2.5], "Sc": [2.84]}, "guest_Voronoi_volume_A3": 16.7, "largest_move_of_the_host_A": 0.22, "guest_Bader_charge_e": -2.37, "segregation_energy_eV": -0.64}}], "lowest_form": {"segregation_energy_eV": {"r²SCAN+rVV10": -2.02, "rev-vdW-DF2": -1.56, "RPBE+D4": -1.29}, "agreement": "The methods agree on the sign. In r²SCAN+rVV10, rev-vdW-DF2 and RPBE+D4 the interface binds the guest. They span 0.73 eV, or 36% of the largest."}, "cohesion": {"method": "The cell is parted between its two materials by 13 Å of vacuum, with a dipole correction, and relaxed. The change in the work of separation is the guest's energy on the faces less that in its lowest form at the interface (Rice and Wang's measure), so a positive one strengthens it and a negative one embrittles it. This is ideal brittle parting, with no plasticity, and it matters only as far as the guest gathers there. r²SCAN+rVV10 relaxed 1 of the potential's forms on the faces. The two materials stay joined at the cell's second interface.", "lab_check": "This sort missed its lab check, of the sign of a guest's effect on adhesion. With the guest in the lowest form that counted on either face, r²SCAN (in some cases r²SCAN+rVV10) had the right sign in 12 of 13 cases where it lowers a measured adhesion, and in 6 of 11 where it raises one (3 of 11 before we found values on oxides' faces unsound, and stopped counting them). With the guest kept on the wire's face those were 9 of 13 and 9 of 11. Most of the measurements are loose, and a bare face can be far more reactive than a real one.", "with_the_guest_on_the_face_of_the_wire": {"form": "0.8 Å beyond the outermost plane of the face of Al3Sc, with one Sc site left empty 3.7 Å away", "r²SCAN+rVV10": {"site_without_the_guest": {"neighbours": "9 Al at a mean 2.87 Å"}, "guest_off_that_site_A": 3.69, "guest_to_neighbours_A": {"Al": [2.33, 2.37, 2.37], "Sc": [3.17, 3.23, 3.23]}, "largest_move_of_the_host_A": 0.65, "change_in_work_function_eV": -0.08, "segregation_energy_eV": -2.19}, "change_in_work_of_separation_eV_per_guest": {"r²SCAN+rVV10": -0.16, "rev-vdW-DF2": -0.18, "RPBE+D4": -0.11}, "at_this_coverage": {"r²SCAN+rVV10": {"J_m2": -0.03, "percent_of_the_clean_work": -8.7}}, "agreement": "The methods agree on the sign. In r²SCAN+rVV10, rev-vdW-DF2 and RPBE+D4 it lowers the work of this parting, which may not be the easiest. They span 0.07 eV, or 39% of the largest."}, "with_the_guest_on_the_face_of_the_other_material": "No form there counted, so there's no value, though that parting may be the easier one."}, "structure": {"about": "The lowest form at the interface, relaxed in r²SCAN+rVV10, in Å, from the guest outwards. The interface is normal to z.", "cell": [[8.655, 4.997, 0.0], [-8.655, 4.997, 0.0], [0.0, 0.0, 22.606]], "atoms": "P 0.00 0.00 0.00; Al 1.84 1.06 -0.89; Al -0.32 -2.17 -0.80; Al -2.04 0.81 -0.80; Sc -0.16 -0.10 -2.97; Sc 2.56 -1.68 -0.74; Sc -0.18 3.06 -0.74; C -0.09 0.75 3.07; C 0.63 -0.50 3.06; C -1.54 0.75 3.05; C -0.09 -1.75 3.05; C 0.63 1.99 3.03; C 2.07 -0.50 3.03; C -2.26 -0.50 3.03; C -1.54 -1.75 3.03; C 2.07 1.99 3.01; C 2.79 0.75 3.01; Al 1.27 2.43 -3.15; Al 2.74 -0.12 -3.15; Al -1.66 2.36 -3.10; Al 1.22 -2.62 -3.10; C -2.26 1.99 3.02; C 0.63 -3.00 3.02; Al -3.13 -0.17 -3.04; Al -1.71 -2.63 -3.04; C -0.09 3.24 3.00; C 2.79 -1.75 3.00; Al 4.36 0.77 -0.75; C -1.54 3.24 3.01; C 2.07 -3.00 3.01; Al -4.65 0.83 -0.69; C -3.70 -0.50 3.01; C -2.26 -3.00 3.01; C -3.70 1.99 3.01; C -0.09 -4.25 3.01; C 2.79 3.24 3.00; C 4.23 0.75 3.00; C -4.42 0.74 3.01; C 0.63 4.49 3.00; C 4.23 -1.75 3.00; C -4.42 -1.75 3.00; Al 4.13 2.39 -3.04; Al -0.20 1.52 -5.46; Al 1.22 -0.94 -5.46; Al -1.63 -0.94 -5.44; Al 5.51 -1.75 -0.62; C 4.96 -0.50 3.00; Al -4.52 2.37 -3.06; Al -5.81 -1.61 -0.75; C 4.96 1.99 3.00; Sc 2.70 1.55 -5.50; C -0.19 0.70 6.33; C -0.91 -0.55 6.33; Sc 5.59 -0.15 -3.23; Sc -3.09 1.55 -5.47; Sc -0.20 -3.46 -5.47; C 1.25 0.70 6.33; C -0.19 -1.80 6.33; C -5.86 0.74 3.00; C 1.97 -0.55 6.31; C 1.25 -1.80 6.31; C -0.91 1.95 6.34; C -2.35 -0.55 6.34; Sc -5.99 -0.09 -3.24; C 1.97 1.95 6.34; Al 1.24 4.04 -5.52; Al 4.13 -0.95 -5.51; Al -1.62 4.03 -5.50; Al 2.68 -3.44 -5.50; C -2.36 1.95 6.34; C -3.08 0.70 6.34; C 6.40 -0.50 3.01; C -0.91 -3.05 6.34; C -0.19 3.20 6.33; Al 7.05 0.56 -0.70; Al -4.52 -0.95 -5.49; C 3.41 -0.55 6.31; C 1.25 3.20 6.34; C -6.59 -0.50 3.00; C -3.08 -1.80 6.34; C 1.97 -3.05 6.31; C -2.36 -3.05 6.34; C 3.42 1.95 6.34; Al -7.42 0.65 -0.62; C 4.14 0.70 6.33; C -0.19 -4.30 6.34; C -3.08 3.20 6.33; C 4.14 -1.80 6.31; C 7.12 0.75 3.01; C -0.91 4.45 6.34; C -4.52 0.70 6.33; Al 1.24 0.71 -7.83; Al 5.57 1.55 -5.49; C -4.52 -1.80 6.34; Al -1.64 0.71 -7.83; Al -0.20 -1.78 -7.83; C -5.24 -0.55 6.33; C -5.24 1.95 6.31; C 5.58 0.70 6.33; Sc -0.19 3.20 -7.84; Sc 2.68 -1.78 -7.84; Sc -3.08 -1.79 -7.83; Al 2.69 3.21 -7.86; Al 4.13 0.71 -7.86; C 6.30 -0.55 6.33; Al 8.45 -0.11 -3.06; Al -3.08 3.20 -7.86; Al 1.24 -4.28 -7.86; Al -4.52 0.71 -7.85; C -6.68 -0.55 6.33; C -7.40 0.70 6.33; Al -0.19 1.56 9.94; Al 1.28 -0.98 9.95; Al -1.66 -0.98 9.94; Sc -0.19 -0.13 -10.16; Sc 2.69 1.53 10.08; Al 7.02 0.71 -7.85; Al 2.69 -0.16 -10.23; Al 1.22 2.38 -10.24; Al -1.61 2.38 -10.23; Al 1.27 -2.61 -10.23; Sc -3.08 1.53 10.08; Sc -0.19 -3.47 10.08; Al -3.08 -0.16 -10.23; Al -1.66 -2.61 -10.23; Al 1.23 4.01 9.94; Al 4.11 -0.98 9.95; Al -1.61 4.02 9.94; Al 2.69 -3.43 9.95; Al -4.50 -0.98 9.94; Al 4.16 2.39 -10.23; Al -0.19 4.84 -10.23; Al 4.11 -2.61 -10.23; Al 5.58 1.56 9.94; Sc 5.58 -0.13 -10.18; Sc -5.96 -0.13 -10.18"}, "run_times": ["r²SCAN+rVV10 stresses of the perfect crystal, for its lattice, in the DFT code (4 atoms): 7 s on 16 vCPUs (AMD EPYC).", "relaxations with the learned potential PET-MAD, which propose the guest's sites, 3 runs (108 to 136 atoms): 80 to 298 s each on 16 vCPUs (AMD EPYC, Intel Xeon).", "r²SCAN+rVV10 relaxation, 11 runs (108 to 136 atoms): 70 to 604 s each on 8 vCPUs (AMD EPYC, Intel Xeon).", "r²SCAN+rVV10 single point, with a search for lower electronic states, in the DFT code, 2 runs (108 atoms): 272 to 335 s each on 8 vCPUs (AMD EPYC).", "rev-vdW-DF2 stresses of the perfect crystal, for its lattice, in the DFT code (4 atoms): 7 s on 16 vCPUs (AMD EPYC).", "rev-vdW-DF2 single point, with a search for lower electronic states, in the DFT code, 2 runs (108 atoms): 142 to 263 s each on 8 vCPUs (AMD EPYC, Intel Xeon).", "RPBE+D4 stresses of the perfect crystal, for its lattice, in the DFT code (4 atoms): 8 s on 16 vCPUs (AMD EPYC).", "RPBE+D4 single point, with a search for lower electronic states, in the DFT code, 2 runs (108 atoms): 75 to 280 s each on 8 vCPUs (AMD EPYC, Intel Xeon).", "r²SCAN+rVV10 single point, with a search for lower electronic states, in the DFT code, 2 runs (136 atoms): 21 to 27 s each on one H200.", "r²SCAN+rVV10 single point, with a search for lower electronic states, in the DFT code, 5 runs (136 atoms): 179 to 734 s each on 16 vCPUs (AMD EPYC, Intel Xeon).", "rev-vdW-DF2 single point, with a search for lower electronic states, in the DFT code, 2 runs (136 atoms): 288 to 306 s each on 16 vCPUs (AMD EPYC, AMD EPYC 9755).", "rev-vdW-DF2 single point, with a search for lower electronic states, in the DFT code, 2 runs (136 atoms): 15 to 18 s each on one H200.", "RPBE+D4 single point, with a search for lower electronic states, in the DFT code, 2 runs (136 atoms): 168 to 185 s each on 16 vCPUs (AMD EPYC, Intel Xeon).", "RPBE+D4 single point, with a search for lower electronic states, in the DFT code, 2 runs (136 atoms): 15 to 17 s each on one H200."]}